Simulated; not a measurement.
{"formula": "V3OF11", "space_group": "P2_1", "property": "effective masses", "method": {"name": "r²SCAN+U+rVV10 without spin–orbit coupling or phonons, as the bare bands' conductivity masses, averaged over each edge's carriers at 300 K", "program": "The DFT code and BoltzTraP2 26.3.1"}, "notes": ["The layers lie in the ab plane.", "A carrier's mass is the harmonic mean over directions.", "The distance to the next band is the least at one k-point, among the states within 0.1 eV of the edge.", "A density-of-states mass is that of one band with both spins which would hold as many carriers.", "The moments are held in their order, which a real crystal may have lost at 300 K. Another order, even of nearly the same energy, can halve or double a heavy mass.", "Values are capped at 50 mₑ. A heavier mass is only rough, and the interpolation's noise can make it far too light.", "These masses can depend strongly on the U, and with the same U two codes differed by a quarter in one of our tests. Real carriers in such a crystal may hop as small polarons, which are left out.", "Coordinates of k are in the reciprocal axes of the conventional cell.", "The remaining notes are on the crystal's structure and ground state.", "In our tests on five chlorides and bromides, the gap in r²SCAN with a U was up to 1.5 eV too narrow. We have tested no fluoride, whose gap may be several eV too narrow.", "r²SCAN+U+rVV10 can choose the wrong magnetic order, or give one to a crystal that really has none.", "A U can give moments to a compound with one d electron that really has none, as it does the metal SrVO₃, and VO₂, whose ions really pair."], "caution": "Some of these results are doubtful; see the notes after them.", "values": {"electron_mass_mₑ": 23, "electron_masses_by_direction_mₑ": {"along b": 16, "at 2° from a": 18, "at 2° from the normal to the ab plane": "over 50"}, "electron_mass_within_layers_mₑ": 16, "electron_density_of_states_mass_mₑ": 15, "effective_density_of_conduction_states_at_300_K_per_cm3": 1.4e+21, "conduction_bottom_at": "near k = (0.14, 0, −0.51)", "distance_to_the_next_conduction_band_of_its_spin_eV": 0.0, "distance_to_the_conduction_bottom_of_the_other_spin_eV": 0.01, "hole_mass_mₑ": 12, "hole_masses_by_direction_mₑ": {"along a": 4.2, "along b": "over 50", "normal to the ab plane": "over 50"}, "hole_mass_within_layers_mₑ": 7.8, "hole_density_of_states_mass_mₑ": 19, "effective_density_of_valence_states_at_300_K_per_cm3": 2.2e+21, "valence_top_at": "zone-boundary point k = (0.5, 0, −0.5)", "distance_to_the_next_valence_band_of_its_spin_eV": 0.0, "distance_to_the_valence_top_of_the_other_spin_eV": 0.0}, "structure": {"cell": {"a": 5.364, "b": 4.965, "c": 13.881, "beta": 98.45}, "sites": [["V", "2a", 0.0828, 0, 0.1664], ["V", "2a", 0.2854, 0.5607, 0.5091], ["V", "2a", 0.4171, 1.0002, 0.8336], ["O", "2a", 0.4534, 0.2224, 0.4634], ["F", "2a", 0.066, 0.8051, 0.5377], ["F", "2a", 0.0629, 0.8719, 0.0497], ["F", "2a", 0.1059, 0.1907, 0.7993], ["F", "2a", 0.1056, 0.1132, 0.2849], ["F", "2a", 0.217, 0.617, 0.3848], ["F", "2a", 0.2286, 0.6907, 0.8679], ["F", "2a", 0.2684, 0.3074, 0.1324], ["F", "2a", 0.2688, 0.3622, 0.611], ["F", "2a", 0.3961, 0.8712, 0.7169], ["F", "2a", 0.3976, 0.8071, 0.201], ["F", "2a", 0.4402, 0.1148, 0.952]], "relaxed_in": "r²SCAN+U+rVV10 (U = 1 eV on V)", "starting_structure": "a calculated one from the Materials Project"}, "ground_state": {"method": "r²SCAN+U+rVV10", "program": "dft", "energy_above_hull_meV_per_atom": 5, "magnetic_order": "ferrimagnetic"}, "notes_on_the_results": {"notes": ["Electrons, whose edge lies at a point near k = (0.14, 0, −0.51): 15.5 mₑ along b, 17.5 at 2° from a and 130 at 2° from the normal to the ab plane, with a harmonic mean of 23.2. Within the layers the mass runs from 15.5 mₑ along b to 17.5 along a, with a harmonic mean of 16.4. Their density-of-states mass, that of one band with both spins which would hold as many carriers as all their valleys do, is 14.5 mₑ. At the edge's own wavevector, the next band of its spin lies 0.04 eV higher. Among the states within 0.1 eV of the edge, that vertical distance falls to zero. The other spin's edge lies about 0.01 eV higher.", "Holes, whose edge lies at the zone-boundary point k = (0.5, 0, −0.5): 4.20 mₑ along a, 51 along b and over 10000 normal to the ab plane, with a harmonic mean of 11.6. Within the layers the mass runs from 4.20 mₑ along a to 51 along b, with a harmonic mean of 7.76. Their density-of-states mass, that of one band with both spins which would hold as many carriers as all their valleys do, is 19.5 mₑ. Two bands of one spin meet at the edge, to within 5 meV. The other spin's edge lies at about the same level.", "HSE06 puts the valence top near k = (0.46, 0.36, −0.46), so the holes' masses may differ from these.", "The gap of these bands, 2.11 eV, is well under HSE06's, 3.85, but HSE06 can overstate the gaps of such compounds, so either may be the nearer.", "The remaining notes are on the crystal's structure and ground state.", "Its opposed V moments are equal, as in an antiferromagnet, and it counts as ferrimagnetic only because no symmetry relates their sites."], "on_the_method": {"known_error": "We have no test on magnets or on bands as narrow as its electrons' and holes', whose masses depend strongly on the functional and the U, and whose real carriers often hop as small polarons."}}, "run_times": {"this_property": ["r²SCAN+U+rVV10 single point with band energies, 5 runs (30 atoms, 112 k-points, spin-polarised): from 41 s (bands at 2 k-points) to 3.5 min (bands at 320 k-points) on 16 vCPUs (AMD EPYC), summing to 11 min.", "BoltzTraP2, band interpolation and Boltzmann transport (30 atoms, 18 bands, 296 irreducible k-points): 6 s on 4 vCPUs (AMD EPYC).", "Together these used 3.1 vCPU-hours."]}}